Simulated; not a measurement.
{"formula": "Ca2GeO4", "space_group": "Pnma", "property": "point defect", "of": {"defect": "Sb on Ge's site"}, "method": {"name": "DD-RSH-CAM supercell at one k-point, with the atoms relaxed from where r²SCAN left them after a search in PBEsol, and corrected for its size, with r²SCAN's changes of energy in a larger supercell of 280 atoms", "program": "Our DFT code for the hybrid's energies, with VASP 6.6.1 for the search and the defect's orbitals, our DFT code for the band gap and the permittivities, and pydefect 0.10.1 for the correction", "known_error": "Seventeen donors' levels were 0.19 eV from measured ones on average, but the six deeper than 0.1 eV were 0.4 off and the worst 1.7; those tests had no larger supercell and no relaxation in the hybrid. Those checks against measurement, and any on this hybrid's levels in the notes, took its energies from VASP, and weren't repeated with our DFT code's, which are used here."}, "notes": ["Charges from +1 to −1 were calculated, in a supercell of 112 atoms whose images lie 12.5 Å apart. There, at one mean-value k-point, away from Γ, VASP relaxed 13 defect structures with PBEsol, and then, with r²SCAN, the best at each charge that the defect held. A relaxation stops, often at its first step in the second functional, once it is predicted to gain under 4 meV more in the first or 8 meV in the second, and that gain is counted. One that runs out of steps may have up to 50 meV left. The size correction (after Kumagai and Oba) uses a static permittivity of 7.6 to 8.1 by axis.", "Only the nearest neighbours are listed, so longer bonds may be left out.", "In our tests on nine oxides of Zn, Cd or main-group metals, DD-RSH-CAM's gap was always wider than the measured one, by 0.7 eV on average. So this gap may be too wide, and levels may lie nearer one edge or both than is given.", "The remaining notes are on the crystal's structure and ground state.", "The gap in r²SCAN is typically 20 to 30% too narrow, by our tests."], "caution": "The crystal's structure or ground state is in some doubt; see the notes after the results.", "structure": {"cell": {"a": 11.388, "b": 6.778, "c": 5.238}, "sites": [["Ca", "4a", 0, 0, 0], ["Ca", "4c", 0.2204, 0.25, 0.4922], ["Ge", "4c", 0.4039, 0.25, 0.9303], ["O", "4c", 0.0461, 0.25, 0.7124], ["O", "4c", 0.4072, 0.25, 0.2634], ["O", "8d", 0.1637, 0.5438, 0.2837]], "relaxed_in": "r²SCAN", "starting_structure": "a measured one from the Crystallography Open Database"}, "values": {"host_band_gap_eV": 7.71, "stable_charges": [1, 0, -1], "transition_levels": [{"charges": "+1/0", "above_valence_band_eV": 5.26, "below_conduction_band_eV": 2.45}, {"charges": "0/-1", "above_valence_band_eV": 5.65, "below_conduction_band_eV": 2.06}], "capture_of_a_carrier": {"charge_before": 0, "captures": "hole", "zero_phonon_line_eV": 5.26, "relaxation_energy_eV": 1.88, "mean_phonon_energy_meV": 60, "huang_rhys_factor": 31.5, "classical_barrier_to_nonradiative_capture_eV": 1.53, "emission_peak_if_radiative_eV": 3.39, "emission_width_at_300_K_eV": 0.87}}, "ground_state": {"method": "r²SCAN", "program": "our DFT code", "energy_above_hull_meV_per_atom": 0, "magnetic_order": "none"}, "notes_on_the_results": {"notes": ["VASP then relaxed the perfect cell and three of the defect's structures in DD-RSH-CAM, on the same lattice. The perfect cell's atoms moved by up to 0.05 Å, which gained 1.61 eV, and the defect's structures were given the same moves beforehand. The valence-band top is the perfect cell's highest level, moved by r²SCAN's step from its k-point to the true top. The gap of 7.71 eV is DD-RSH-CAM's by our DFT code on r²SCAN's structure, plus the 0.11 eV by which relaxing widened it at the cell's k-point. DD-RSH-CAM's share of exact exchange falls from 100% at short range to 33% at long range, which is the inverse of the crystal's electronic permittivity, and is half way between at 0.3 Å. Our DFT code then relaxed each of VASP's DD-RSH-CAM supercells further, with its own PAW files, starting from VASP's spins, and sought no other spin. The hybrid's structures, energies and forces, the potentials for its size corrections and the perfect cell's moves, gain and levels are all our DFT code's. VASP's runs give only the shapes and heights of the defect's orbitals, which decide whether a state counts, and the atoms' shares of the spin.", "With r²SCAN, VASP also relaxed the states that are stable or nearly so in a larger supercell, of 280 atoms whose images lie 16.9 Å apart, and corrected them likewise. That changed their energies by −0.01 eV at +1, 0.00 eV at 0 and +0.03 eV at −1. DD-RSH-CAM wasn't run in that cell, and its energies at those charges are given the same changes.", "As the Fermi level rises through the gap, the defect's charge goes from +1 to 0, then −1. (+1/0) lies 5.26 eV above the valence-band top and 2.45 eV below the conduction-band bottom. (0/−1) lies 5.65 eV above the valence-band top and 2.06 eV below the conduction-band bottom.", "Counting from the valence-band top, the study from r²SCAN's energies, in HSE06's gap of 5.5 eV, has (+1/0) at 3.41 eV; (0/−1) at 3.91 eV. That puts (+1/0) 2.06 eV and (0/−1) 1.55 eV below HSE06's conduction-band bottom. That study's figures are by VASP.", "At a charge of +1, it has 4 O at 1.83 to 1.86 Å, where Ge had 4 O at 1.71 to 1.74 Å. At a charge of 0, with one unpaired electron and 92% of the atoms' spin on three O and one Sb, it has 4 O at 1.93 Å, where Ge had 4 O at 1.71 to 1.74 Å, and lies 0.3 Å off the site. At a charge of −1, it has 4 O at 2.01 Å, where Ge had 4 O at 1.71 to 1.74 Å, and lies 0.5 Å off the site.", "At a charge of 0 the defect can capture a hole from the valence-band top, which frees 5.26 eV. The atoms then move, by 4.0 amu^½ Å in mass-weighted distance, and give 1.88 eV to phonons, so the emission peaks at 3.39 eV. Of that relaxation, 0.35 eV is the correction for the cell's size, mostly for the ions' polarisation beyond it. The motion and its forces are only those within the cell. By the forces that set off that motion, the phonons' mean energy is 60 meV, and so the Huang–Rhys factor is 31. That makes the band 0.79 eV wide at half its height in the cold, and 0.87 eV at 300 K. The two states' parabolas cross 1.5 eV up, which is the classical barrier to capture without light. Any error in DD-RSH-CAM's gap passes into these energies. Stiff modes rule the phonons' mean energy, so the Huang–Rhys factor is a lower bound. This hybrid's light wasn't checked against measurement.", "The remaining notes are on the crystal's structure and ground state.", "Learned potentials relaxed some other structures of this formula and put them higher, and DFT didn't calculate them, so one may still be lower."]}, "run_times": {"this_property": ["Our DFT code, r²SCAN DFPT permittivity and Born charges with their ground state (28 atoms, 24 k-points, further k-points of its own for the field's response): 15 s on 16 vCPUs (AMD EPYC).", "Our DFT code, RPA@r²SCAN dielectric matrix at one q-point with its ground state (28 atoms, 2 k-points, 1,687 empty bands, 150 eV screening cutoff): 64 s on 16 vCPUs (AMD EPYC).", "Our DFT code, DD-RSH-CAM single point (28 atoms, 18 k-points): 99 s on 16 vCPUs (AMD EPYC).", "Our DFT code, DD-RSH-CAM's screened stand-in single point with band energies (28 atoms, 18 k-points, bands at 6 k-points): 3.4 min on 16 vCPUs (AMD EPYC).", "Our DFT code, r²SCAN single point (28 atoms, 24 k-points): 15 s on 4 vCPUs (AMD EPYC).", "Our DFT code, HSE06 single point with band energies (28 atoms, 18 k-points, bands at 6 k-points): 3.6 min on 16 vCPUs (AMD EPYC).", "Our DFT code, r²SCAN single point with band energies (28 atoms, 64 k-points, bands at 4 k-points): 23 s on 16 vCPUs (AMD EPYC).", "Our DFT code, r²SCAN DFPT Γ-point phonons, permittivity and Born charges with their ground state (28 atoms, 24 k-points, further k-points of its own for the field's response): 71 s on 16 vCPUs (AMD EPYC).", "pydefect, finite-size charge corrections, 18 runs: 2 to 4 s each on 4 vCPUs, summing to 50 s.", "pydefect, finite-size charge corrections, 2 runs: 3 s each on 16 vCPUs (AMD EPYC).", "Our DFT code, DD-RSH-CAM single point of a supercell, 2 runs (112 atoms, 1 k-point): 4.8 to 6.8 min each on 16 vCPUs (Intel Xeon).", "Our DFT code, DD-RSH-CAM further relaxation of a supercell's atoms, 4 runs (112 atoms, 1 k-point): from 19 min (3 steps) to 30 min (5 steps) on 16 vCPUs (Intel Xeon), summing to 92 min.", "Its runs, timed or not, include those on the perfect crystal, and the semilocal search for the defect's structures."]}}